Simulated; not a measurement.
{"material": "amorphous Al₀.₉Ta₀.₁O₁.₆ on GaN", "family": "amorphous insulators on GaN and silicon carbide", "design": {"channel": "GaN", "host": "Al", "guest": "Ta", "share": 0.1, "nitrogen": 0}, "what": "one periodic stack of amorphous Al₀.₉Ta₀.₁O₁.₆ and GaN(0001), with two interfaces", "formula": "Al43Ga120Ta5H18N120O86", "method": "Quenched from the melt with the learned potential PET-MAD, and partly relaxed in r²SCAN with the channel's inner planes held. The barriers use this stack's line-up, HSE06 edges for the channel, and dielectric-dependent PBE0 edges for the vibrating glass. The channel is two mirrored halves, whose backs are capped with hydrogen and face each other across a gap.", "check_against_measurements": {"summary": "Barriers for holes were compared with 18 photoemission values from three groups, mostly of simple oxides on GaN. A change of insulator within one group's values was 0.63 eV off, against 1.03 eV for predicting no change, but among the metal oxides alone it was hardly better than predicting no change. Barriers for electrons failed the same check (1.6 eV off, no better than no change), and oxynitrides, the interface's own dipole and the other properties are unchecked.", "properties": {"barrier for holes": {"bar": "missed, with an error in a change of 0.63 eV, where 0.5 was allowed and predicting no change gives 1.03", "least_change_taken_as_resolved": "0.65 eV"}}, "failed": {"barrier for electrons": "an error in a change of 1.63 eV, against a bar of 0.50 and 1.60 for predicting no change"}}, "known_limit": "Against 12 measured cases on GaN and SiC, ten of this method's conduction edges were within about 0.8 eV, as often high as low. MgO's was about 3 eV too low, and that of an oxide of Al and Ti 1.5 eV too high. So a change in the barrier for electrons between insulators was no better than predicting none.", "caveats": ["By our own rule, a cell is partly crystallised if its cations' strongest Bragg peak is over half a perfect crystal's. Glassy ones have 0.15 to 0.4 of it, and some lie between.", "The hybrid's gaps of these glasses can miss those of real films by about 2 eV either way. Silica's is 9.9 eV against a measured 8.9 (Afanas'ev and Stesmans, 2000), and MgO's barriers on GaN are 2.3 eV for holes and 0.1 for electrons, against a measured 1.2 and 2.8 (Supardan and colleagues, 2019)."], "against_photoemission": "This very pair wasn't compared. In the check's Al₂O₃ on GaN, the insulator's conduction edge over the channel's valence edge is 0.13 eV above the median of 3 series of measurements (whose values span 0.8 eV), and the barrier for holes is within 0.1 eV of the median of 2 series of measurements (whose values span 0.8 eV). This design may miss by another amount.", "quench_ps": 13.8, "partly_crystallised": false, "strongest_bragg_peak_of_the_cations": 0.194, "barriers_ev": {"electrons": 2.237, "holes": 1.766}, "r2scan_gap_at_one_k_point_ev": 2.128, "largest_force_left_ev_angstrom": 0.123, "structure_from_learned_potential": {"lattice_angstrom": [[9.567, 5.524, 0.0], [-9.567, 5.524, 0.0], [0.0, 0.0, 46.154]], "sites_fractional": [["Ga", 0.0127, 0.4944, 0.6095], ["Ga", 0.1743, 0.8325, 0.6072], ["Ga", 0.0049, 0.9947, 0.6078], ["Ga", 0.1671, 0.3241, 0.608], ["Ga", 0.3418, 0.669, 0.6053], ["Ga", 0.3372, 0.163, 0.6062], ["Ga", 0.5065, 0.4976, 0.6084], ["Ga", 0.6798, 0.8364, 0.6132], ["Ga", 0.5032, 0.9981, 0.6074], ["Ga", 0.6712, 0.332, 0.607], ["Ga", 0.8405, 0.6626, 0.6099], ["Ga", 0.8384, 0.1663, 0.6057], ["N", 0.1703, 0.6643, 0.5937], ["N", 0.3383, 0.9968, 0.5928], ["N", 0.1697, 0.1609, 0.593], ["N", 0.336, 0.4952, 0.5955], ["N", 0.514, 0.8362, 0.5947], ["N", 0.5041, 0.3304, 0.5934], ["N", 0.6741, 0.6677, 0.5959], ["N", 0.8401, 0.9991, 0.5946], ["N", 0.6697, 0.1646, 0.5935], ["N", 0.8433, 0.4971, 0.5952], ["N", 0.0037, 0.828, 0.5943], ["N", 0.0059, 0.3299, 0.5928], ["Ga", 0.1661, 0.666, 0.5516], ["Ga", 0.3339, 0.9995, 0.5511], ["Ga", 0.1665, 0.1657, 0.5513], ["Ga", 0.3335, 0.4985, 0.5521], ["Ga", 0.5036, 0.8348, 0.5522], ["Ga", 0.5005, 0.3331, 0.5514], ["Ga", 0.6682, 0.6679, 0.553], ["Ga", 0.8336, 0.9989, 0.5522], ["Ga", 0.6667, 0.1665, 0.5514], ["Ga", 0.8353, 0.5001, 0.5524], ["Ga", 0.0001, 0.8322, 0.552], ["Ga", 0.0009, 0.3335, 0.5512], ["N", 0.0, 0.5, 0.5378], ["N", 0.1667, 0.8333, 0.5378], ["N", 0.0, 0.0, 0.5378], ["N", 0.1667, 0.3333, 0.5378], ["N", 0.3333, 0.6667, 0.5378], ["N", 0.3333, 0.1667, 0.5378], ["N", 0.5, 0.5, 0.5378], ["N", 0.6667, 0.8333, 0.5378], ["N", 0.5, 0.0, 0.5378], ["N", 0.6667, 0.3333, 0.5378], ["N", 0.8333, 0.6667, 0.5378], ["N", 0.8333, 0.1667, 0.5378], ["Ga", 0.0, 0.5, 0.4954], ["Ga", 0.1667, 0.8333, 0.4954], ["Ga", 0.0, 0.0, 0.4954], ["Ga", 0.1667, 0.3333, 0.4954], ["Ga", 0.3333, 0.6667, 0.4954], ["Ga", 0.3333, 0.1667, 0.4954], ["Ga", 0.5, 0.5, 0.4954], ["Ga", 0.6667, 0.8333, 0.4954], ["Ga", 0.5, 0.0, 0.4954], ["Ga", 0.6667, 0.3333, 0.4954], ["Ga", 0.8333, 0.6667, 0.4954], ["Ga", 0.8333, 0.1667, 0.4954], ["N", 0.1667, 0.6667, 0.4815], ["N", 0.3333, 1.0, 0.4815], ["N", 0.1667, 0.1667, 0.4815], ["N", 0.3333, 0.5, 0.4815], ["N", 0.5, 0.8333, 0.4815], ["N", 0.5, 0.3333, 0.4815], ["N", 0.6667, 0.6667, 0.4815], ["N", 0.8333, 1.0, 0.4815], ["N", 0.6667, 0.1667, 0.4815], ["N", 0.8333, 0.5, 0.4815], ["N", 0.0, 0.8333, 0.4815], ["N", 1.0, 0.3333, 0.4815], ["Ga", 0.1667, 0.6667, 0.4391], ["Ga", 0.3333, 1.0, 0.4391], ["Ga", 0.1667, 0.1667, 0.4391], ["Ga", 0.3333, 0.5, 0.4391], ["Ga", 0.5, 0.8333, 0.4391], ["Ga", 0.5, 0.3333, 0.4391], ["Ga", 0.6667, 0.6667, 0.4391], ["Ga", 0.8333, 1.0, 0.4391], ["Ga", 0.6667, 0.1667, 0.4391], ["Ga", 0.8333, 0.5, 0.4391], ["Ga", 0.0, 0.8333, 0.4391], ["Ga", 1.0, 0.3333, 0.4391], ["N", 0.0, 0.5, 0.4252], ["N", 0.1667, 0.8333, 0.4252], ["N", 0.0, 0.0, 0.4252], ["N", 0.1667, 0.3333, 0.4252], ["N", 0.3333, 0.6667, 0.4252], ["N", 0.3333, 0.1667, 0.4252], ["N", 0.5, 0.5, 0.4252], ["N", 0.6667, 0.8333, 0.4252], ["N", 0.5, 0.0, 0.4252], ["N", 0.6667, 0.3333, 0.4252], ["N", 0.8333, 0.6667, 0.4252], ["N", 0.8333, 0.1667, 0.4252], ["Ga", 0.0, 0.5, 0.3828], ["Ga", 0.1667, 0.8333, 0.3828], ["Ga", 0.0, 0.0, 0.3828], ["Ga", 0.1667, 0.3333, 0.3828], ["Ga", 0.3333, 0.6667, 0.3828], ["Ga", 0.3333, 0.1667, 0.3828], ["Ga", 0.5, 0.5, 0.3828], ["Ga", 0.6667, 0.8333, 0.3828], ["Ga", 0.5, 0.0, 0.3828], ["Ga", 0.6667, 0.3333, 0.3828], ["Ga", 0.8333, 0.6667, 0.3828], ["Ga", 0.8333, 0.1667, 0.3828], ["N", 0.1667, 0.6667, 0.369], ["N", 0.3333, 1.0, 0.369], ["N", 0.1667, 0.1667, 0.369], ["N", 0.3333, 0.5, 0.369], ["N", 0.5, 0.8333, 0.369], ["N", 0.5, 0.3333, 0.369], ["N", 0.6667, 0.6667, 0.369], ["N", 0.8333, 1.0, 0.369], ["N", 0.6667, 0.1667, 0.369], ["N", 0.8333, 0.5, 0.369], ["N", 0.0, 0.8333, 0.369], ["N", 1.0, 0.3333, 0.369], ["H", 0.3333, 1.0, 0.3469], ["H", 0.1667, 0.1667, 0.3469], ["H", 0.3333, 0.5, 0.3469], ["H", 0.5, 0.8333, 0.3469], ["H", 0.6667, 0.6667, 0.3469], ["H", 0.6667, 0.1667, 0.3469], ["H", 0.8333, 0.5, 0.3469], ["H", 0.0, 0.8333, 0.3469], ["H", 1.0, 0.3333, 0.3469], ["Ga", 0.9969, 0.5048, 0.0026], ["Ga", 0.1674, 0.8342, 0.9986], ["Ga", 0.9939, 0.9932, 0.9988], ["Ga", 0.1609, 0.3383, 0.0014], ["Ga", 0.3306, 0.6715, 0.9953], ["Ga", 0.3269, 0.1616, 0.0011], ["Ga", 0.4833, 0.4931, 0.9992], ["Ga", 0.6631, 0.8316, 0.9993], ["Ga", 0.5036, 0.0066, 0.0004], ["Ga", 0.6621, 0.3355, 0.0021], ["Ga", 0.8228, 0.6628, 0.0032], ["Ga", 0.8291, 0.1705, 0.0009], ["N", 0.1671, 0.6697, 0.0133], ["N", 0.3312, 0.9981, 0.0144], ["N", 0.16, 0.1665, 0.0123], ["N", 0.3267, 0.5053, 0.0136], ["N", 0.4981, 0.8354, 0.0122], ["N", 0.4928, 0.3321, 0.0141], ["N", 0.6528, 0.6609, 0.0144], ["N", 0.8308, 0.0014, 0.0128], ["N", 0.6649, 0.1711, 0.0155], ["N", 0.8281, 0.4989, 0.0158], ["N", 0.9975, 0.8292, 0.0139], ["N", 0.9953, 0.3356, 0.0152], ["Ga", 0.1684, 0.668, 0.0557], ["Ga", 0.3331, 0.9992, 0.0563], ["Ga", 0.1655, 0.1664, 0.0557], ["Ga", 0.3332, 0.502, 0.0558], ["Ga", 0.4993, 0.8329, 0.0551], ["Ga", 0.4992, 0.3337, 0.0564], ["Ga", 0.6639, 0.6657, 0.0564], ["Ga", 0.833, 1.0, 0.0557], ["Ga", 0.6664, 0.1669, 0.057], ["Ga", 0.8328, 0.4996, 0.0574], ["Ga", 0.0008, 0.8331, 0.0561], ["Ga", 0.9993, 0.3334, 0.0569], ["N", 0.0, 0.5, 0.0701], ["N", 0.1667, 0.8333, 0.0701], ["N", 0.0, 0.0, 0.0701], ["N", 0.1667, 0.3333, 0.0701], ["N", 0.3333, 0.6667, 0.0701], ["N", 0.3333, 0.1667, 0.0701], ["N", 0.5, 0.5, 0.0701], ["N", 0.6667, 0.8333, 0.0701], ["N", 0.5, 0.0, 0.0701], ["N", 0.6667, 0.3333, 0.0701], ["N", 0.8333, 0.6667, 0.0701], ["N", 0.8333, 0.1667, 0.0701], ["Ga", 0.0, 0.5, 0.1125], ["Ga", 0.1667, 0.8333, 0.1125], ["Ga", 0.0, 0.0, 0.1125], ["Ga", 0.1667, 0.3333, 0.1125], ["Ga", 0.3333, 0.6667, 0.1125], ["Ga", 0.3333, 0.1667, 0.1125], ["Ga", 0.5, 0.5, 0.1125], ["Ga", 0.6667, 0.8333, 0.1125], ["Ga", 0.5, 0.0, 0.1125], ["Ga", 0.6667, 0.3333, 0.1125], ["Ga", 0.8333, 0.6667, 0.1125], ["Ga", 0.8333, 0.1667, 0.1125], ["N", 0.1667, 0.6667, 0.1264], ["N", 0.3333, 1.0, 0.1264], ["N", 0.1667, 0.1667, 0.1264], ["N", 0.3333, 0.5, 0.1264], ["N", 0.5, 0.8333, 0.1264], ["N", 0.5, 0.3333, 0.1264], ["N", 0.6667, 0.6667, 0.1264], ["N", 0.8333, 1.0, 0.1264], ["N", 0.6667, 0.1667, 0.1264], ["N", 0.8333, 0.5, 0.1264], ["N", 0.0, 0.8333, 0.1264], ["N", 1.0, 0.3333, 0.1264], ["Ga", 0.1667, 0.6667, 0.1688], ["Ga", 0.3333, 1.0, 0.1688], ["Ga", 0.1667, 0.1667, 0.1688], ["Ga", 0.3333, 0.5, 0.1688], ["Ga", 0.5, 0.8333, 0.1688], ["Ga", 0.5, 0.3333, 0.1688], ["Ga", 0.6667, 0.6667, 0.1688], ["Ga", 0.8333, 1.0, 0.1688], ["Ga", 0.6667, 0.1667, 0.1688], ["Ga", 0.8333, 0.5, 0.1688], ["Ga", 0.0, 0.8333, 0.1688], ["Ga", 1.0, 0.3333, 0.1688], ["N", 0.0, 0.5, 0.1827], ["N", 0.1667, 0.8333, 0.1827], ["N", 0.0, 0.0, 0.1827], ["N", 0.1667, 0.3333, 0.1827], ["N", 0.3333, 0.6667, 0.1827], ["N", 0.3333, 0.1667, 0.1827], ["N", 0.5, 0.5, 0.1827], ["N", 0.6667, 0.8333, 0.1827], ["N", 0.5, 0.0, 0.1827], ["N", 0.6667, 0.3333, 0.1827], ["N", 0.8333, 0.6667, 0.1827], ["N", 0.8333, 0.1667, 0.1827], ["Ga", 0.0, 0.5, 0.2251], ["Ga", 0.1667, 0.8333, 0.2251], ["Ga", 0.0, 0.0, 0.2251], ["Ga", 0.1667, 0.3333, 0.2251], ["Ga", 0.3333, 0.6667, 0.2251], ["Ga", 0.3333, 0.1667, 0.2251], ["Ga", 0.5, 0.5, 0.2251], ["Ga", 0.6667, 0.8333, 0.2251], ["Ga", 0.5, 0.0, 0.2251], ["Ga", 0.6667, 0.3333, 0.2251], ["Ga", 0.8333, 0.6667, 0.2251], ["Ga", 0.8333, 0.1667, 0.2251], ["N", 0.1667, 0.6667, 0.239], ["N", 0.3333, 1.0, 0.239], ["N", 0.1667, 0.1667, 0.239], ["N", 0.3333, 0.5, 0.239], ["N", 0.5, 0.8333, 0.239], ["N", 0.5, 0.3333, 0.239], ["N", 0.6667, 0.6667, 0.239], ["N", 0.8333, 1.0, 0.239], ["N", 0.6667, 0.1667, 0.239], ["N", 0.8333, 0.5, 0.239], ["N", 0.0, 0.8333, 0.239], ["N", 1.0, 0.3333, 0.239], ["H", 0.3333, 1.0, 0.2611], ["H", 0.1667, 0.1667, 0.2611], ["H", 0.3333, 0.5, 0.2611], ["H", 0.5, 0.8333, 0.2611], ["H", 0.6667, 0.6667, 0.2611], ["H", 0.6667, 0.1667, 0.2611], ["H", 0.8333, 0.5, 0.2611], ["H", 0.0, 0.8333, 0.2611], ["H", 1.0, 0.3333, 0.2611], ["Ta", 0.2441, 0.615, 0.6741], ["O", 0.2458, 0.1084, 0.8146], ["Al", 0.101, 0.7695, 0.9273], ["O", 0.7491, 0.5576, 0.8406], ["Al", 0.8395, 0.0847, 0.782], ["Al", 0.6746, 0.1754, 0.6609], ["O", 0.2962, 0.1275, 0.7522], ["O", 0.0073, 0.3747, 0.7007], ["O", 0.311, 0.6955, 0.8581], ["O", 0.8349, 0.1965, 0.6454], ["O", 0.6451, 0.2723, 0.7449], ["O", 0.1528, 0.1848, 0.92], ["O", 0.1743, 0.9761, 0.69], ["Al", 0.0171, 0.1165, 0.8433], ["O", 0.0792, 0.6544, 0.6844], ["O", 0.9606, 0.0561, 0.8056], ["Al", 0.4751, 0.7877, 0.8439], ["O", 0.8765, 0.1253, 0.8606], ["O", 0.5129, 0.1679, 0.7976], ["Al", 0.5898, 0.7767, 0.7855], ["O", 0.985, 0.8409, 0.7575], ["Al", 0.0428, 0.0099, 0.9263], ["O", 0.1667, 0.2754, 0.8464], ["Al", 0.7988, 0.4522, 0.8627], ["O", 0.666, 0.414, 0.8874], ["Al", 0.7287, 0.1217, 0.8416], ["O", 0.4321, 0.0873, 0.7008], ["O", 0.2215, 0.9029, 0.7919], ["Ta", 0.2355, 0.3721, 0.9285], ["O", 0.9531, 0.7891, 0.8122], ["O", 0.6511, 0.3528, 0.9605], ["O", 0.4064, 0.3561, 0.9118], ["O", 0.7061, 0.1565, 0.6958], ["O", 0.6866, 0.8141, 0.9605], ["O", 0.7779, 0.2809, 0.8615], ["O", 0.3622, 0.1131, 0.8706], ["O", 0.516, 0.7912, 0.9047], ["O", 0.1494, 0.9409, 0.9125], ["O", 0.1649, 0.6816, 0.9057], ["O", 0.1263, 0.2569, 0.6465], ["O", 0.4738, 0.3983, 0.7449], ["O", 0.88, 0.911, 0.91], ["O", 0.7632, 0.8948, 0.7764], ["Al", 0.9137, 0.8877, 0.7874], ["Al", 0.472, 0.3063, 0.9459], ["O", 0.8253, 0.3676, 0.922], ["O", 0.7168, 0.5981, 0.7432], ["Al", 0.556, 0.561, 0.7607], ["O", 0.0318, 0.3306, 0.9113], ["O", 0.8553, 0.6449, 0.6501], ["Al", 0.8287, 0.5103, 0.9437], ["O", 0.402, 0.4128, 0.9615], ["Ta", 0.4783, 0.2942, 0.8826], ["Al", 0.3724, 0.0163, 0.942], ["Al", 0.2976, 0.2962, 0.7573], ["O", 0.3954, 0.9178, 0.914], ["Al", 0.3392, 0.7242, 0.9202], ["Ta", 0.7795, 0.7584, 0.935], ["O", 0.2094, 0.8542, 0.9585], ["Al", 0.2945, 0.1093, 0.7141], ["O", 0.3522, 0.7128, 0.6437], ["Al", 0.1915, 0.9804, 0.8761], ["O", 0.1753, 0.845, 0.8537], ["O", 0.0644, 0.9928, 0.8554], ["O", 0.1935, 0.8531, 0.6472], ["O", 0.3405, 0.1448, 0.9612], ["Al", 0.4243, 0.7856, 0.7374], ["Al", 0.6406, 0.4192, 0.7269], ["Al", 0.1274, 0.9216, 0.8245], ["Al", 0.8711, 0.9321, 0.6737], ["O", 0.0724, 0.4673, 0.6466], ["O", 0.7087, 0.1087, 0.9101], ["Al", 0.8948, 0.5905, 0.8163], ["O", 0.1541, 0.2735, 0.7396], ["O", 0.9836, 0.9432, 0.9606], ["Al", 0.0382, 0.7932, 0.6711], ["Al", 0.341, 0.0128, 0.6647], ["O", 0.3305, 0.673, 0.9563], ["Al", 0.8666, 0.2354, 0.8905], ["O", 0.6031, 0.6248, 0.7974], ["O", 0.6796, 0.3331, 0.6478], ["O", 0.8725, 0.1646, 0.7494], ["O", 0.3086, 0.1381, 0.6456], ["O", 0.5273, 0.479, 0.647], ["O", 0.3085, 0.4905, 0.6799], ["Al", 0.6734, 0.2014, 0.9395], ["Al", 0.68, 0.2663, 0.7845], ["O", 0.5308, 0.0545, 0.9615], ["Al", 0.5939, 0.5595, 0.8332], ["O", 0.0496, 0.6176, 0.7974], ["O", 0.9721, 0.1145, 0.6895], ["Al", 0.2956, 0.2857, 0.8243], ["O", 0.7526, 0.1517, 0.8037], ["O", 0.013, 0.9686, 0.6487], ["O", 0.5821, 0.9701, 0.8584], ["O", 0.461, 0.3838, 0.8465], ["O", 0.7762, 0.6195, 0.9648], ["O", 0.977, 0.5136, 0.9626], ["Al", 0.9985, 0.2253, 0.7229], ["Al", 0.9989, 0.2915, 0.6644], ["Al", 0.5066, 0.6391, 0.8923], ["O", 0.3383, 0.3694, 0.7916], ["O", 0.5065, 0.1948, 0.9203], ["O", 0.2879, 0.2417, 0.6929], ["O", 0.9754, 0.5665, 0.8536], ["O", 0.3292, 0.5398, 0.9063], ["O", 0.7905, 0.4721, 0.6997], ["Al", 0.5854, 0.1114, 0.7228], ["O", 0.9825, 0.6298, 0.736], ["Al", 0.9605, 0.5113, 0.7059], ["O", 0.1278, 0.3671, 0.9618], ["Al", 0.966, 0.3624, 0.9445], ["Ta", 0.1157, 0.7387, 0.768], ["Al", 0.1578, 0.1282, 0.6662], ["Al", 0.4114, 0.4101, 0.6782], ["Al", 0.3449, 0.0853, 0.7867], ["O", 0.8241, 0.2163, 0.9626], ["O", 0.5309, 0.9616, 0.7432], ["O", 0.5663, 0.4395, 0.6946], ["O", 0.5045, 0.0404, 0.6472], ["Al", 0.1526, 0.6811, 0.8656], ["O", 0.2626, 0.7252, 0.7555], ["O", 0.6361, 0.6297, 0.9119], ["Al", 0.5584, 0.9627, 0.8968], ["O", 0.5092, 0.828, 0.8084], ["O", 0.9186, 0.6748, 0.9233], ["O", 0.7248, 0.8667, 0.6519], ["Al", 0.8825, 0.7201, 0.7298], ["O", 0.7851, 0.4326, 0.7978], ["O", 0.9017, 0.8059, 0.696], ["O", 0.545, 0.6657, 0.8548], ["O", 0.5042, 0.6892, 0.7529], ["Al", 0.6988, 0.4867, 0.6667], ["O", 0.3546, 0.7372, 0.7027]]}, "structure_after_r2scan": {"lattice_angstrom": [[9.567, 5.524, 0.0], [-9.567, 5.524, 0.0], [0.0, 0.0, 46.154]], "sites_fractional": [["Ga", 0.0117, 0.4963, 0.6093], ["Ga", 0.1734, 0.8344, 0.6074], ["Ga", 0.004, 0.9969, 0.6076], ["Ga", 0.1661, 0.3257, 0.6078], ["Ga", 0.3405, 0.6705, 0.6053], ["Ga", 0.3366, 0.1649, 0.6061], ["Ga", 0.5055, 0.4998, 0.6083], ["Ga", 0.6788, 0.8386, 0.6129], ["Ga", 0.5021, 1.0, 0.6079], ["Ga", 0.6706, 0.3347, 0.6071], ["Ga", 0.8395, 0.6645, 0.6098], ["Ga", 0.8373, 0.1683, 0.6059], ["N", 0.1696, 0.6664, 0.5936], ["N", 0.3377, 0.9985, 0.5929], ["N", 0.1691, 0.1627, 0.593], ["N", 0.3352, 0.4972, 0.5954], ["N", 0.5129, 0.8381, 0.5949], ["N", 0.5036, 0.3326, 0.5934], ["N", 0.6735, 0.6696, 0.5958], ["N", 0.8396, 0.0016, 0.5946], ["N", 0.6687, 0.1667, 0.5937], ["N", 0.8427, 0.4992, 0.5952], ["N", 0.0031, 0.8302, 0.5944], ["N", 0.0051, 0.3316, 0.5928], ["Ga", 0.1659, 0.6664, 0.5516], ["Ga", 0.3339, 0.9996, 0.5512], ["Ga", 0.1664, 0.1659, 0.5513], ["Ga", 0.3334, 0.4988, 0.5521], ["Ga", 0.5036, 0.8353, 0.5523], ["Ga", 0.5005, 0.3333, 0.5515], ["Ga", 0.6682, 0.6683, 0.553], ["Ga", 0.8336, 0.9994, 0.5522], ["Ga", 0.6665, 0.1667, 0.5515], ["Ga", 0.8353, 0.5005, 0.5524], ["Ga", 1.0, 0.8325, 0.552], ["Ga", 0.0008, 0.3336, 0.5512], ["N", 0.0, 0.5, 0.5378], ["N", 0.1667, 0.8333, 0.5378], ["N", 0.0, 0.0, 0.5378], ["N", 0.1667, 0.3333, 0.5378], ["N", 0.3333, 0.6667, 0.5378], ["N", 0.3333, 0.1667, 0.5378], ["N", 0.5, 0.5, 0.5378], ["N", 0.6667, 0.8333, 0.5378], ["N", 0.5, 0.0, 0.5378], ["N", 0.6667, 0.3333, 0.5378], ["N", 0.8333, 0.6667, 0.5378], ["N", 0.8333, 0.1667, 0.5378], ["Ga", 0.0, 0.5, 0.4954], ["Ga", 0.1667, 0.8333, 0.4954], ["Ga", 0.0, 0.0, 0.4954], ["Ga", 0.1667, 0.3333, 0.4954], ["Ga", 0.3333, 0.6667, 0.4954], ["Ga", 0.3333, 0.1667, 0.4954], ["Ga", 0.5, 0.5, 0.4954], ["Ga", 0.6667, 0.8333, 0.4954], ["Ga", 0.5, 0.0, 0.4954], ["Ga", 0.6667, 0.3333, 0.4954], ["Ga", 0.8333, 0.6667, 0.4954], ["Ga", 0.8333, 0.1667, 0.4954], ["N", 0.1667, 0.6667, 0.4815], ["N", 0.3333, 1.0, 0.4815], ["N", 0.1667, 0.1667, 0.4815], ["N", 0.3333, 0.5, 0.4815], ["N", 0.5, 0.8333, 0.4815], ["N", 0.5, 0.3333, 0.4815], ["N", 0.6667, 0.6667, 0.4815], ["N", 0.8333, 1.0, 0.4815], ["N", 0.6667, 0.1667, 0.4815], ["N", 0.8333, 0.5, 0.4815], ["N", 0.0, 0.8333, 0.4815], ["N", 1.0, 0.3333, 0.4815], ["Ga", 0.1667, 0.6667, 0.4391], ["Ga", 0.3333, 1.0, 0.4391], ["Ga", 0.1667, 0.1667, 0.4391], ["Ga", 0.3333, 0.5, 0.4391], ["Ga", 0.5, 0.8333, 0.4391], ["Ga", 0.5, 0.3333, 0.4391], ["Ga", 0.6667, 0.6667, 0.4391], ["Ga", 0.8333, 1.0, 0.4391], ["Ga", 0.6667, 0.1667, 0.4391], ["Ga", 0.8333, 0.5, 0.4391], ["Ga", 0.0, 0.8333, 0.4391], ["Ga", 1.0, 0.3333, 0.4391], ["N", 0.0, 0.5, 0.4252], ["N", 0.1667, 0.8333, 0.4252], ["N", 0.0, 0.0, 0.4252], ["N", 0.1667, 0.3333, 0.4252], ["N", 0.3333, 0.6667, 0.4252], ["N", 0.3333, 0.1667, 0.4252], ["N", 0.5, 0.5, 0.4252], ["N", 0.6667, 0.8333, 0.4252], ["N", 0.5, 0.0, 0.4252], ["N", 0.6667, 0.3333, 0.4252], ["N", 0.8333, 0.6667, 0.4252], ["N", 0.8333, 0.1667, 0.4252], ["Ga", 0.0, 0.5, 0.3828], ["Ga", 0.1667, 0.8333, 0.3828], ["Ga", 0.0, 0.0, 0.3828], ["Ga", 0.1667, 0.3333, 0.3828], ["Ga", 0.3333, 0.6667, 0.3828], ["Ga", 0.3333, 0.1667, 0.3828], ["Ga", 0.5, 0.5, 0.3828], ["Ga", 0.6667, 0.8333, 0.3828], ["Ga", 0.5, 0.0, 0.3828], ["Ga", 0.6667, 0.3333, 0.3828], ["Ga", 0.8333, 0.6667, 0.3828], ["Ga", 0.8333, 0.1667, 0.3828], ["N", 0.1667, 0.6667, 0.369], ["N", 0.3333, 1.0, 0.369], ["N", 0.1667, 0.1667, 0.369], ["N", 0.3333, 0.5, 0.369], ["N", 0.5, 0.8333, 0.369], ["N", 0.5, 0.3333, 0.369], ["N", 0.6667, 0.6667, 0.369], ["N", 0.8333, 1.0, 0.369], ["N", 0.6667, 0.1667, 0.369], ["N", 0.8333, 0.5, 0.369], ["N", 0.0, 0.8333, 0.369], ["N", 1.0, 0.3333, 0.369], ["H", 0.3333, 1.0, 0.3469], ["H", 0.1667, 0.1667, 0.3469], ["H", 0.3333, 0.5, 0.3469], ["H", 0.5, 0.8333, 0.3469], ["H", 0.6667, 0.6667, 0.3469], ["H", 0.6667, 0.1667, 0.3469], ["H", 0.8333, 0.5, 0.3469], ["H", 0.0, 0.8333, 0.3469], ["H", 1.0, 0.3333, 0.3469], ["Ga", 0.9961, 0.5045, 0.002], ["Ga", 0.1647, 0.8335, 0.9985], ["Ga", 0.9929, 0.9941, 0.9986], ["Ga", 0.1628, 0.3382, 0.9991], ["Ga", 0.3296, 0.6705, 0.9951], ["Ga", 0.3268, 0.1632, 0.0014], ["Ga", 0.4925, 0.4971, 0.9998], ["Ga", 0.6618, 0.8303, 0.9996], ["Ga", 0.5006, 0.005, 0.0004], ["Ga", 0.6612, 0.3345, 0.0024], ["Ga", 0.8227, 0.6631, 0.0032], ["Ga", 0.8274, 0.1684, 0.0002], ["N", 0.1654, 0.669, 0.0131], ["N", 0.3291, 0.9976, 0.0142], ["N", 0.1592, 0.1674, 0.012], ["N", 0.327, 0.5038, 0.0126], ["N", 0.4964, 0.8345, 0.0122], ["N", 0.4935, 0.3302, 0.0151], ["N", 0.6567, 0.664, 0.0153], ["N", 0.8292, 0.0009, 0.0127], ["N", 0.6645, 0.1696, 0.0151], ["N", 0.8283, 0.4988, 0.0156], ["N", 0.9965, 0.83, 0.0136], ["N", 0.9967, 0.3351, 0.0136], ["Ga", 0.168, 0.6679, 0.0555], ["Ga", 0.3328, 0.9992, 0.0562], ["Ga", 0.1653, 0.1671, 0.0556], ["Ga", 0.3325, 0.5014, 0.0552], ["Ga", 0.499, 0.8327, 0.0551], ["Ga", 0.4993, 0.3333, 0.0568], ["Ga", 0.6646, 0.6662, 0.0568], ["Ga", 0.8327, 0.9999, 0.0556], ["Ga", 0.6663, 0.1668, 0.0568], ["Ga", 0.8328, 0.4996, 0.0573], ["Ga", 0.0006, 0.8332, 0.056], ["Ga", 0.9998, 0.3334, 0.0561], ["N", 0.0, 0.5, 0.0701], ["N", 0.1667, 0.8333, 0.0701], ["N", 0.0, 0.0, 0.0701], ["N", 0.1667, 0.3333, 0.0701], ["N", 0.3333, 0.6667, 0.0701], ["N", 0.3333, 0.1667, 0.0701], ["N", 0.5, 0.5, 0.0701], ["N", 0.6667, 0.8333, 0.0701], ["N", 0.5, 0.0, 0.0701], ["N", 0.6667, 0.3333, 0.0701], ["N", 0.8333, 0.6667, 0.0701], ["N", 0.8333, 0.1667, 0.0701], ["Ga", 0.0, 0.5, 0.1125], ["Ga", 0.1667, 0.8333, 0.1125], ["Ga", 0.0, 0.0, 0.1125], ["Ga", 0.1667, 0.3333, 0.1125], ["Ga", 0.3333, 0.6667, 0.1125], ["Ga", 0.3333, 0.1667, 0.1125], ["Ga", 0.5, 0.5, 0.1125], ["Ga", 0.6667, 0.8333, 0.1125], ["Ga", 0.5, 0.0, 0.1125], ["Ga", 0.6667, 0.3333, 0.1125], ["Ga", 0.8333, 0.6667, 0.1125], ["Ga", 0.8333, 0.1667, 0.1125], ["N", 0.1667, 0.6667, 0.1264], ["N", 0.3333, 1.0, 0.1264], ["N", 0.1667, 0.1667, 0.1264], ["N", 0.3333, 0.5, 0.1264], ["N", 0.5, 0.8333, 0.1264], ["N", 0.5, 0.3333, 0.1264], ["N", 0.6667, 0.6667, 0.1264], ["N", 0.8333, 1.0, 0.1264], ["N", 0.6667, 0.1667, 0.1264], ["N", 0.8333, 0.5, 0.1264], ["N", 0.0, 0.8333, 0.1264], ["N", 1.0, 0.3333, 0.1264], ["Ga", 0.1667, 0.6667, 0.1688], ["Ga", 0.3333, 1.0, 0.1688], ["Ga", 0.1667, 0.1667, 0.1688], ["Ga", 0.3333, 0.5, 0.1688], ["Ga", 0.5, 0.8333, 0.1688], ["Ga", 0.5, 0.3333, 0.1688], ["Ga", 0.6667, 0.6667, 0.1688], ["Ga", 0.8333, 1.0, 0.1688], ["Ga", 0.6667, 0.1667, 0.1688], ["Ga", 0.8333, 0.5, 0.1688], ["Ga", 0.0, 0.8333, 0.1688], ["Ga", 1.0, 0.3333, 0.1688], ["N", 0.0, 0.5, 0.1827], ["N", 0.1667, 0.8333, 0.1827], ["N", 0.0, 0.0, 0.1827], ["N", 0.1667, 0.3333, 0.1827], ["N", 0.3333, 0.6667, 0.1827], ["N", 0.3333, 0.1667, 0.1827], ["N", 0.5, 0.5, 0.1827], ["N", 0.6667, 0.8333, 0.1827], ["N", 0.5, 0.0, 0.1827], ["N", 0.6667, 0.3333, 0.1827], ["N", 0.8333, 0.6667, 0.1827], ["N", 0.8333, 0.1667, 0.1827], ["Ga", 0.0, 0.5, 0.2251], ["Ga", 0.1667, 0.8333, 0.2251], ["Ga", 0.0, 0.0, 0.2251], ["Ga", 0.1667, 0.3333, 0.2251], ["Ga", 0.3333, 0.6667, 0.2251], ["Ga", 0.3333, 0.1667, 0.2251], ["Ga", 0.5, 0.5, 0.2251], ["Ga", 0.6667, 0.8333, 0.2251], ["Ga", 0.5, 0.0, 0.2251], ["Ga", 0.6667, 0.3333, 0.2251], ["Ga", 0.8333, 0.6667, 0.2251], ["Ga", 0.8333, 0.1667, 0.2251], ["N", 0.1667, 0.6667, 0.239], ["N", 0.3333, 1.0, 0.239], ["N", 0.1667, 0.1667, 0.239], ["N", 0.3333, 0.5, 0.239], ["N", 0.5, 0.8333, 0.239], ["N", 0.5, 0.3333, 0.239], ["N", 0.6667, 0.6667, 0.239], ["N", 0.8333, 1.0, 0.239], ["N", 0.6667, 0.1667, 0.239], ["N", 0.8333, 0.5, 0.239], ["N", 0.0, 0.8333, 0.239], ["N", 1.0, 0.3333, 0.239], ["H", 0.3333, 1.0, 0.2611], ["H", 0.1667, 0.1667, 0.2611], ["H", 0.3333, 0.5, 0.2611], ["H", 0.5, 0.8333, 0.2611], ["H", 0.6667, 0.6667, 0.2611], ["H", 0.6667, 0.1667, 0.2611], ["H", 0.8333, 0.5, 0.2611], ["H", 0.0, 0.8333, 0.2611], ["H", 1.0, 0.3333, 0.2611], ["Ta", 0.2392, 0.6225, 0.6739], ["O", 0.2322, 0.1156, 0.8158], ["Al", 0.0845, 0.766, 0.9267], ["O", 0.7302, 0.5615, 0.8392], ["Al", 0.829, 0.0942, 0.7819], ["Al", 0.6723, 0.1818, 0.6611], ["O", 0.2881, 0.1388, 0.7526], ["O", 0.003, 0.3835, 0.7007], ["O", 0.2891, 0.6949, 0.855], ["O", 0.8327, 0.2027, 0.6454], ["O", 0.636, 0.2797, 0.7449], ["O", 0.115, 0.1624, 0.9112], ["O", 0.1708, 0.9844, 0.6899], ["Al", 0.9979, 0.1216, 0.8442], ["O", 0.0733, 0.6605, 0.6843], ["O", 0.9481, 0.0651, 0.8059], ["Al", 0.4546, 0.7901, 0.842], ["O", 0.8546, 0.1336, 0.8597], ["O", 0.5015, 0.1799, 0.7982], ["Al", 0.5792, 0.7872, 0.7845], ["O", 0.9778, 0.8535, 0.7572], ["Al", 0.0156, 0.9969, 0.925], ["O", 0.1508, 0.2791, 0.8491], ["Al", 0.7776, 0.4593, 0.862], ["O", 0.6512, 0.4221, 0.8883], ["Al", 0.7053, 0.1247, 0.8402], ["O", 0.4265, 0.094, 0.7013], ["O", 0.2098, 0.9139, 0.7921], ["Ta", 0.1902, 0.3511, 0.9187], ["O", 0.9388, 0.7956, 0.8117], ["O", 0.6526, 0.3456, 0.9606], ["O", 0.3726, 0.3424, 0.912], ["O", 0.7019, 0.1655, 0.6962], ["O", 0.6691, 0.8021, 0.9606], ["O", 0.7459, 0.2824, 0.8601], ["O", 0.3453, 0.1158, 0.8709], ["O", 0.494, 0.789, 0.9034], ["O", 0.1256, 0.932, 0.9119], ["O", 0.1505, 0.6806, 0.9048], ["O", 0.1246, 0.2621, 0.6464], ["O", 0.4683, 0.41, 0.746], ["O", 0.8517, 0.8911, 0.9099], ["O", 0.7534, 0.9046, 0.776], ["Al", 0.9033, 0.8974, 0.787], ["Al", 0.4681, 0.3105, 0.9466], ["O", 0.8146, 0.3593, 0.9204], ["O", 0.7123, 0.6106, 0.7422], ["Al", 0.5537, 0.5775, 0.759], ["O", 0.0102, 0.3294, 0.9071], ["O", 0.852, 0.6503, 0.6502], ["Al", 0.8193, 0.5032, 0.9435], ["O", 0.4505, 0.4418, 0.9626], ["Ta", 0.4624, 0.2951, 0.8837], ["Al", 0.3578, 0.0153, 0.9427], ["Al", 0.2912, 0.3089, 0.7581], ["O", 0.3773, 0.9193, 0.9139], ["Al", 0.3221, 0.7237, 0.9203], ["Ta", 0.7526, 0.7392, 0.9345], ["O", 0.1939, 0.8538, 0.958], ["Al", 0.2894, 0.1179, 0.7145], ["O", 0.3476, 0.7176, 0.6434], ["Al", 0.1725, 0.9847, 0.8762], ["O", 0.1576, 0.8494, 0.8537], ["O", 0.0452, 0.9962, 0.8553], ["O", 0.1894, 0.8583, 0.6473], ["O", 0.3314, 0.1485, 0.9611], ["Al", 0.4165, 0.7976, 0.7368], ["Al", 0.6357, 0.4286, 0.7273], ["Al", 0.1122, 0.9285, 0.8246], ["Al", 0.8686, 0.9421, 0.6736], ["O", 0.0705, 0.4729, 0.6467], ["O", 0.6854, 0.1044, 0.9092], ["Al", 0.881, 0.597, 0.8155], ["O", 0.153, 0.2909, 0.7389], ["O", 0.9735, 0.9496, 0.9605], ["Al", 0.0325, 0.7994, 0.6708], ["Al", 0.3379, 0.0175, 0.6652], ["O", 0.3163, 0.676, 0.9563], ["Al", 0.8332, 0.2401, 0.8893], ["O", 0.5905, 0.6336, 0.7963], ["O", 0.677, 0.3389, 0.6479], ["O", 0.8692, 0.1745, 0.7495], ["O", 0.3066, 0.1419, 0.6455], ["O", 0.5235, 0.4839, 0.6471], ["O", 0.3053, 0.4996, 0.6804], ["Al", 0.6598, 0.1954, 0.9399], ["Al", 0.6676, 0.2742, 0.7843], ["O", 0.5175, 0.0518, 0.9614], ["Al", 0.5746, 0.5628, 0.8319], ["O", 0.0408, 0.6281, 0.7978], ["O", 0.9676, 0.1244, 0.6895], ["Al", 0.2784, 0.2908, 0.826], ["O", 0.737, 0.1584, 0.8026], ["O", 0.0104, 0.9756, 0.6487], ["O", 0.5598, 0.9718, 0.8572], ["O", 0.4451, 0.3888, 0.8477], ["O", 0.7718, 0.6154, 0.9649], ["O", 0.9681, 0.5039, 0.9616], ["Al", 0.9947, 0.2361, 0.7231], ["Al", 0.9972, 0.2968, 0.6645], ["Al", 0.4849, 0.6379, 0.8904], ["O", 0.3193, 0.3722, 0.7932], ["O", 0.4975, 0.2007, 0.9202], ["O", 0.2845, 0.249, 0.6925], ["O", 0.9556, 0.5694, 0.8531], ["O", 0.308, 0.535, 0.9037], ["O", 0.7851, 0.4792, 0.7001], ["Al", 0.5804, 0.1207, 0.7228], ["O", 0.9771, 0.641, 0.7359], ["Al", 0.9552, 0.5192, 0.7062], ["O", 0.1213, 0.3511, 0.9568], ["Al", 0.9536, 0.3536, 0.9436], ["Ta", 0.1073, 0.7492, 0.7683], ["Al", 0.1575, 0.1341, 0.6658], ["Al", 0.4073, 0.4184, 0.6784], ["Al", 0.3326, 0.0966, 0.7877], ["O", 0.8161, 0.2057, 0.9612], ["O", 0.5277, 0.9717, 0.7432], ["O", 0.5606, 0.4458, 0.695], ["O", 0.502, 0.0457, 0.6474], ["Al", 0.1346, 0.684, 0.8644], ["O", 0.2559, 0.7395, 0.7553], ["O", 0.6089, 0.6208, 0.9105], ["Al", 0.5354, 0.9603, 0.8955], ["O", 0.4953, 0.8364, 0.807], ["O", 0.9018, 0.6639, 0.9221], ["O", 0.723, 0.8745, 0.6515], ["Al", 0.8791, 0.7324, 0.7295], ["O", 0.7751, 0.4422, 0.7961], ["O", 0.8984, 0.8158, 0.6955], ["O", 0.5261, 0.6701, 0.853], ["O", 0.4975, 0.7014, 0.7515], ["Al", 0.6936, 0.4913, 0.6671], ["O", 0.349, 0.7505, 0.7019]]}, "definitions": "The barrier for holes is the channel's valence edge less the insulator's, and that for electrons is the insulator's conduction edge less the channel's. By our own rule, the glass's valence edge passes over one filled level for every 20 anions, which in oxides usually puts it 0.2 to 0.7 eV under the highest, and with nitrogen can put it further. Its conduction edge passes over up to as many empty levels that are spread over fewer than ten atoms.", "run_times": ["r²SCAN and HSE06 on the channel's crystal (4 atoms): 11 s on 16 vCPUs (Intel Xeon).", "melt, quench and vibrations of the glass with PET-MAD, 6 runs (120 atoms): 1,662 to 2,682 s each on 4 vCPUs (AMD EPYC).", "r²SCAN relaxation of the glass in the DFT code, 6 runs (120 atoms): 97 to 299 s each on 16 vCPUs (AMD EPYC, Intel Xeon).", "levels of the glass in the DFT code, once with HSE06 and twice with dielectric-dependent PBE0, 6 runs (120 atoms): 149 to 371 s each on 16 vCPUs (AMD EPYC, Intel Xeon).", "melt and quench of the insulator on the channel with PET-MAD, 10 runs (302 atoms): 1,329 to 1,986 s each on 16 vCPUs (AMD EPYC).", "r²SCAN relaxation of the stack in the DFT code, 10 runs (392 atoms): 284 to 686 s each on 16 vCPUs (AMD EPYC, Intel Xeon)."]}